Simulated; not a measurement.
{"formula": "ZnSn2O5", "space_group": "Cmcm", "property": "point defect", "of": {"defect": "O vacancy", "site": ["O", "8f", 0, 0.0513, 0.1135]}, "method": {"name": "r²SCAN supercell at one k-point, searched from several starting structures in PBEsol, corrected for its size, and set against HSE06's band edges", "program": "VASP 6.6.1, with our DFT code for the band edges and the permittivity, and pydefect 0.10.1 for the correction", "known_error": "Seven anion vacancies' levels were 0.6 eV from measured ones on average; formation energies were 0.5 eV off for Schottky and Frenkel pairs, nearly all in halides, and a like calculation of neutral oxygen vacancies was 0.8 eV off."}, "notes": ["The remaining notes are on the crystal's structure and ground state.", "The gap of an oxide of Zn, Cd, In or tetravalent Sn in r²SCAN is often half the real one."], "caution": "Some of these results are doubtful; see the notes after them.", "structure": {"cell": {"a": 3.937, "b": 10.326, "c": 10.28}, "sites": [["Zn", "4c", 0, 0.1823, 0.25], ["Sn", "8f", 0, 0.1368, 0.567], ["O", "4c", 0, 0.7752, 0.25], ["O", "8f", 0, 0.0513, 0.1135], ["O", "8f", 0, 0.3076, 0.06]], "relaxed_in": "r²SCAN", "starting_structure": "a calculated one from the Alexandria database"}, "values": {"host_band_gap_eV": 2.74, "stable_charges": null, "transition_levels": [{"charges": "+2/+1", "above_valence_band_eV": null, "below_conduction_band_eV": null}, {"charges": "+1/0", "above_valence_band_eV": null, "below_conduction_band_eV": null}], "formation_energy_with_fermi_level_at_valence_band_top_eV": {"+2": -3.23, "+1": null, "0": 0.89}, "formation_energy_with_fermi_level_in_mid_gap_eV": null, "growth_for_these_energies": {"favours_the_defect": "most", "chemical_potentials_from_elements_at_0_K_eV": {"O": -2.8}, "in_equilibrium_with": ["the phases into which the crystal would decompose, in its place", "elemental Sn", "solid SnO₂ from the Materials Project"]}, "opposite_growth": {"chemical_potentials_from_elements_at_0_K_eV": {"O": -1.1}, "in_equilibrium_with": ["the phases into which the crystal would decompose, in its place", "O₂ gas at 1000 K and 1 bar"], "adds_to_formation_energy_eV": 1.7}, "unpaired_electrons": {"+2": 0, "+1": 1, "0": 0}}, "ground_state": {"method": "r²SCAN", "program": "our DFT code", "energy_above_hull_meV_per_atom": 85, "magnetic_order": "none"}, "notes_on_the_results": {"notes": ["Charges from +2 to 0 were calculated, in a supercell of 80 atoms whose images lie 10.3 Å apart. There, at one mean-value k-point, away from Γ, VASP relaxed eight defect structures with PBEsol, and then, with r²SCAN, the best at each charge that the defect held. A relaxation stops, often at its first step in the second functional, once it is predicted to gain under 4 meV more in the first or 8 meV in the second, and that gain is counted. One that runs out of steps may have up to 50 meV left. The size correction (after Kumagai and Oba) uses a static permittivity of 9.2 to 15.7 by axis. Of three sites it is on the one that is lowest at a charge of +2, by 0.38 and 0.43 eV in PBEsol. Its other charges were started only there, and on another site its levels may differ.", "Aligned by the mean electrostatic potential, HSE06's valence-band top lies 0.87 eV below r²SCAN's, and its conduction-band bottom 0.25 eV above r²SCAN's, whose gap is 1.62 eV with the supercell's settings. These values leave out spin–orbit coupling, which hardly changes the ground state's gap. Unless it is said below, a deep level stays put while those edges move, so its depth changes by that edge's shift.", "The charges' crossing (+2/0) lies 2.06 eV above the valence-band top.", "At a charge of +2, its nearest Zn (at first 1.95 Å away) moves about 0.25 Å outwards, and its 2 nearest Sn (at first 2.00 to 2.05 Å away) move about 0.25 Å outwards. At a charge of 0, its nearest Zn (at first 1.95 Å away) moves about 0.05 Å outwards, and its 2 nearest Sn (at first 2.00 to 2.05 Å away) move by up to 0.1 Å outwards and 0.3 Å inwards. At a charge of +1 the defect has the localised electron. 33% of its orbital is on one Sn, with 40% in all on four O nearby. The Sn's 5 bonds to O, of 1.99 to 2.06 Å, lengthen by between 0.07 and 0.11 Å. The Sn moves 0.28 Å relative to those neighbours.", "These energies put the crystal 85 meV per atom above its competing phases of other formulas, so it is taken as level with them, which narrows the chemical potentials' range or fixes them.", "The following capture's numbers are only for information, and aren't settled, since the energy of one of its two charges isn't. At a charge of +1 the defect can capture a hole from the valence-band top, which frees 1.68 eV. The atoms then move, by 3.9 amu^½ Å in mass-weighted distance, and give 1.19 eV to phonons, so the emission peaks at 0.49 eV. Of that relaxation, 0.35 eV is the correction for the cell's size, mostly for the ions' polarisation beyond it. The motion and its forces are only those within the cell. By the forces that set off that motion, the phonons' mean energy is 46 meV, and so the Huang–Rhys factor is 26. That makes the band 0.55 eV wide at half its height in the cold, and 0.65 eV at 300 K. The two states' parabolas cross 0.05 eV up, which is the classical barrier to capture without light. Any error in HSE06's gap passes into these energies.", "No run was made at a negative charge, since the search stops where PBEsol shows no level of the defect's own for more electrons, so such a state isn't ruled out.", "At a charge of +1 the electron is loosely trapped. In our tests such ones came out up to 1.1 eV deeper than in HSE06, so that charge's energy and levels aren't settled. That charge may be the lowest in mid-gap, so the energy there isn't settled.", "These numbers aren't settled, and are only for information. The charges that came out stable are +2, +1 and 0. With the Fermi level at the valence-band top, the formation energy came out at −1.54 eV at a charge of +1. A localised carrier's energy is from an orbital of the distorted cell without it, and moves with its band edge from r²SCAN to HSE06. Counted from the valence-band top, the runs put the level (+2/+1) at 1.69 eV and the level (+1/0) at 2.43 eV. In mid-gap the formation energy came out at −0.48 eV.", "O₂ is taken as no richer than at 1000 K and 1 bar, and all else is at 0 K. With the Fermi level less than 1.61 eV above the valence-band top its energy is below zero, so it would form until it had pushed the Fermi level back. No growth is in equilibrium with so unstable a crystal. Its own atoms' chemical potentials are on average 0.09 eV higher than those that are used, and one element's may be many times that, which would shift the formation energies, but not the levels.", "HSE06 often makes so wide a gap too narrow, by a few tenths of an eV or, in the widest, by over 2 eV, so levels may lie further from one edge or both than is given, and one just inside the true gap may be missed. The edges' error also passes into the formation energies of charged states, and of those with a shallow or localised carrier."]}, "run_times": {"this_property": ["Our DFT code, r²SCAN single point (16 atoms, 48 k-points): 11 s on 4 vCPUs (Intel Xeon Platinum 8259CL).", "Our DFT code, HSE06 single point with band energies (16 atoms, 81 k-points, bands at 3 k-points): 83 s on 16 vCPUs (Intel Xeon).", "Our DFT code, r²SCAN single point with band energies (16 atoms, 96 k-points, bands at 4 k-points): 12 s on 4 vCPUs (Intel Xeon 6975P-C).", "Our DFT code, r²SCAN DFPT Γ-point phonons, permittivity and Born charges with their ground state (16 atoms, 80 k-points, further k-points of its own for the field's response): 6.0 min on 4 vCPUs (Intel Xeon Platinum 8488C).", "pydefect, finite-size charge corrections, 12 runs: 2 to 4 s each on 4 vCPUs, summing to 31 s.", "Its runs, timed or not, include those on the perfect crystal, and any on an element, but not those behind its hull of competing phases."]}}